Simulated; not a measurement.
{"material": "amorphous Si₀.₆Ta₀.₄O₁.₆N₀.₄ on monolayer MoTe₂", "family": "amorphous insulators on monolayer channels", "design": {"channel": "MoTe2", "host": "Si", "guest": "Ta", "share": 0.4, "nitrogen": 0.2}, "what": "one periodic stack of amorphous Si₀.₆Ta₀.₄O₁.₆N₀.₄ and monolayer MoTe₂, with two interfaces", "formula": "Mo12Ta20H8N20O84Si30Te24", "method": "A stack is periodic, with one perfect trigonal prismatic sheet of 12 formula units between the two faces of a film of the insulator. The film was melted and quenched alone by the learned potential PET-MAD, with every mass set to 25 u, and four hydrogens on each face, which extra anions balance (two H₂O in an oxide). Restraints kept it within 21 Å, the anions apart, and each hydrogen on an anion near its face. That potential, with D3's dispersion, laid the sheet on the film and set the stack's height. Then r²SCAN+rVV10 relaxed its atoms for up to about eight steps at Γ, and r²SCAN at one other k-point lined up the sheet and the film's middle by the potentials at their atoms. The insulator's edges are medians over 6 cells of the glass alone, which PET-MAD quenched and r²SCAN relaxed. They are from PBE0 with 1/ε∞ of exact exchange, in one snapshot of PET-MAD's zero-point and 300 K vibrations. The sheet is cut from the 2H crystal, as r²SCAN+rVV10 relaxes that. Its edges are the free sheet's in HSE06, each moved as spin–orbit coupling moves r²SCAN's. The code is our DFT code, but for the crystal, the spin–orbit shifts and the glass's ε∞, which are VASP's.", "check_against_measurements": {"summary": "This method failed its check, against 20 barriers for holes by photoemission on MoS₂ and WS₂ of one or more layers. A change of insulator was 1.31 eV off (root mean square), where 0.5 was allowed and predicting no change gives 1.28. The values were 1.0 eV off, and the worst, one each of TiO₂ and ZnO, 2.5 eV. Three changes of channel on silica were 0.95 eV off, against 0.57. Six conduction edges by internal photoemission were from 0.4 eV too low to 1.4 eV too high. These figures are from before hydrogen was tethered to the anions in the melt. The channel's gap, which the barrier for electrons subtracts, is unchecked, as are the density, the permittivity and the bonds.", "properties": {}}, "caveats": ["The barriers rest on the dipoles of the film's faces, which the potential and the assumed amount of hydrogen set, and the standard errors leave that out. The potential feels no long-range field, and nothing keeps a film unpolarised. So a stack's barriers are for the film's middle, between faces whose own can differ by 2 eV. An insulator that is grown on a sheet may meet it quite differently, and its screening of the sheet's gap isn't included.", "A stack has a gap if r²SCAN gives it over 0.3 eV at its one k-point. The others are averaged in, and the mean is unsound if they are the majority.", "By our own rule, a cell is partly crystallised if its cations' strongest Bragg peak is over half a perfect crystal's. Glassy ones have 0.15 to 0.4 of it, and some lie between.", "The hybrid's gaps of these glasses can miss those of real films by about 2 eV either way. Silica's is 9.9 eV against a measured 8.9 (Afanas'ev and Stesmans, 2000).", "The quick quench leaves defects in some films, such as molecules of water, or silicon with under four anions."], "against_photoemission": "This very pair wasn't compared. In the check's SiO₂ on multilayer MoTe₂, the insulator's conduction edge over the channel's valence edge is 0.28 eV below one group's measured value. Nitrogen moves the valence edge, and this design may miss by another amount.", "this_stack": {"electron_barrier_ev": 0.232, "hole_barrier_ev": 3.866, "r2scan_gap_at_one_k_point_ev": 0.84}, "mean_of_all_stacks": {"electron_barrier_ev": 0.957, "hole_barrier_ev": 3.138, "percent_with_a_gap": 93.75}, "partly_crystallised": false, "strongest_bragg_peak_of_the_cations": 0.208, "closest_pair_across_without_hydrogen": {"atoms": "Te–O", "angstrom": 2.94}, "hydrogens_on_no_anion": 0, "oxygens_with_two_or_more_hydrogens": 0, "silicons_with_under_four_anions": 0, "quench_ps": 14.1, "structure_from_learned_potential": {"lattice_angstrom": [[12.271, 0.0, 0.0], [-6.135, 10.627, 0.0], [0.0, 0.0, 27.75]], "sites_fractional": [["Mo", 0.1604, 0.6557, 0.0698], ["Te", 0.8271, 0.3248, 0.0039], ["Te", 0.827, 0.3249, 0.133], ["Mo", 0.3269, 0.9895, 0.0702], ["Te", 0.9948, 0.6572, 0.0045], ["Te", 0.9933, 0.657, 0.1338], ["Mo", 0.1615, 0.1568, 0.0682], ["Te", 0.8279, 0.8231, 0.0036], ["Te", 0.8269, 0.8239, 0.1336], ["Mo", 0.3273, 0.4904, 0.0691], ["Te", 0.9937, 0.1567, 0.004], ["Te", 0.9945, 0.1553, 0.1322], ["Mo", 0.4947, 0.8237, 0.0696], ["Te", 0.161, 0.4905, 0.0044], ["Te", 0.1601, 0.4886, 0.1341], ["Mo", 0.4936, 0.3245, 0.0693], ["Te", 0.1619, 0.9893, 0.0042], ["Te", 0.1601, 0.9908, 0.1338], ["Mo", 0.6608, 0.6574, 0.0688], ["Te", 0.3279, 0.3243, 0.0037], ["Te", 0.3264, 0.3234, 0.1336], ["Mo", 0.827, 0.9895, 0.0683], ["Te", 0.4939, 0.6574, 0.0045], ["Te", 0.494, 0.6567, 0.134], ["Mo", 0.6611, 0.1582, 0.0689], ["Te", 0.3274, 0.8221, 0.0058], ["Te", 0.3275, 0.8225, 0.1344], ["Mo", 0.8268, 0.4911, 0.0688], ["Te", 0.4919, 0.1563, 0.0053], ["Te", 0.495, 0.1582, 0.134], ["Mo", 0.9941, 0.8239, 0.0691], ["Te", 0.6598, 0.4898, 0.0041], ["Te", 0.6605, 0.4913, 0.1339], ["Mo", 0.9937, 0.3236, 0.0688], ["Te", 0.6596, 0.9905, 0.0041], ["Te", 0.6619, 0.9916, 0.1334], ["Ta", 0.9892, 0.7441, 0.5232], ["Si", 0.8619, 0.9588, 0.723], ["O", 0.0353, 0.9133, 0.3721], ["O", 0.6273, 0.0789, 0.5342], ["O", 0.7826, 0.3353, 0.4704], ["Si", 0.7712, 0.4108, 0.5161], ["O", 0.0585, 0.4346, 0.5146], ["O", 0.5287, 0.0112, 0.8302], ["O", 0.6565, 0.0375, 0.6256], ["N", 0.6238, 0.6305, 0.6498], ["Si", 0.0714, 0.3569, 0.4712], ["O", 0.1467, 0.06, 0.4578], ["N", 0.2233, 0.3047, 0.6246], ["Ta", 0.598, 0.9453, 0.4914], ["Ta", 0.1344, 0.9845, 0.6941], ["Si", 0.5498, 0.152, 0.8395], ["O", 0.036, 0.1803, 0.8858], ["O", 0.1826, 0.2773, 0.7414], ["Si", 0.2015, 0.4487, 0.3981], ["O", 0.546, 0.5669, 0.2424], ["O", 0.9841, 0.9035, 0.5519], ["N", 0.9957, 0.2765, 0.7995], ["O", 0.7932, 0.3002, 0.3784], ["Ta", 0.9795, 0.3002, 0.8629], ["O", 0.3923, 0.6471, 0.2829], ["Si", 0.7338, 0.5933, 0.63], ["O", 0.109, 0.6139, 0.7977], ["Ta", 0.2392, 0.2647, 0.3144], ["N", 0.1754, 0.8789, 0.553], ["O", 0.4946, 0.6801, 0.721], ["O", 0.8922, 0.1562, 0.3708], ["O", 0.968, 0.7091, 0.7615], ["N", 0.2559, 0.5406, 0.6754], ["O", 0.8298, 0.5591, 0.4999], ["O", 0.6246, 0.3489, 0.5309], ["O", 0.4794, 0.7637, 0.8137], ["N", 0.2367, 0.3888, 0.3511], ["O", 0.3542, 0.2845, 0.442], ["O", 0.3068, 0.5139, 0.7693], ["O", 0.1489, 0.0206, 0.6273], ["O", 0.968, 0.3453, 0.3171], ["Si", 0.5751, 0.074, 0.5898], ["Ta", 0.3007, 0.8226, 0.5594], ["O", 0.9592, 0.9104, 0.7078], ["O", 0.0632, 0.096, 0.8026], ["Si", 0.7235, 0.3376, 0.4184], ["O", 0.0657, 0.6904, 0.8764], ["Ta", 0.4663, 0.8968, 0.7782], ["O", 0.8104, 0.5999, 0.6787], ["O", 0.4594, 0.8386, 0.5315], ["O", 0.8064, 0.724, 0.3865], ["Ta", 0.5832, 0.5084, 0.8212], ["Ta", 0.2073, 0.226, 0.4834], ["Si", 0.3092, 0.4449, 0.648], ["O", 0.5977, 0.5641, 0.4517], ["Si", 0.1631, 0.5881, 0.6473], ["O", 0.4244, 0.2729, 0.5902], ["N", 0.6954, 0.4555, 0.2717], ["Si", 0.8853, 0.8686, 0.3709], ["O", 0.8499, 0.8949, 0.3171], ["Si", 0.2922, 0.2723, 0.5816], ["N", 0.2327, 0.8866, 0.7979], ["Si", 0.9243, 0.3026, 0.3725], ["Ta", 0.15, 0.9275, 0.4202], ["O", 0.0967, 0.6191, 0.6915], ["O", 0.2552, 0.2199, 0.8634], ["Ta", 0.8073, 0.5844, 0.7469], ["O", 0.8109, 0.1887, 0.8924], ["Si", 0.7883, 0.3995, 0.8101], ["Si", 0.7811, 0.0254, 0.3951], ["O", 0.2744, 0.6027, 0.4005], ["O", 0.8544, 0.9501, 0.4092], ["Si", 0.1311, 0.9832, 0.5709], ["N", 0.1696, 0.861, 0.6975], ["O", 0.4736, 0.8673, 0.437], ["Ta", 0.5433, 0.4526, 0.2947], ["O", 0.6146, 0.6847, 0.5579], ["O", 0.7062, 0.8856, 0.5043], ["O", 0.7116, 0.0498, 0.4388], ["O", 0.555, 0.7976, 0.6251], ["O", 0.2214, 0.8178, 0.395], ["O", 0.6841, 0.9477, 0.3512], ["O", 0.401, 0.5483, 0.6061], ["Ta", 0.1637, 0.8688, 0.8642], ["N", 0.4122, 0.1472, 0.821], ["O", 0.1988, 0.1304, 0.5489], ["O", 0.2227, 0.4044, 0.4536], ["Si", 0.3322, 0.6153, 0.7272], ["N", 0.4041, 0.4436, 0.6964], ["O", 0.4312, 0.0151, 0.7446], ["O", 0.3199, 0.7395, 0.741], ["Ta", 0.9518, 0.2178, 0.2726], ["O", 0.8347, 0.7576, 0.4914], ["O", 0.7881, 0.8788, 0.7717], ["O", 0.7912, 0.9314, 0.5939], ["O", 0.0854, 0.1814, 0.2801], ["Si", 0.3876, 0.2698, 0.837], ["Si", 0.3224, 0.3923, 0.7508], ["O", 0.671, 0.2563, 0.8101], ["N", 0.9036, 0.4265, 0.8479], ["O", 0.5733, 0.1782, 0.897], ["Ta", 0.3038, 0.7541, 0.4303], ["O", 0.3071, 0.9267, 0.9042], ["O", 0.8241, 0.44, 0.7512], ["O", 0.8211, 0.6917, 0.5878], ["O", 0.5742, 0.2392, 0.419], ["Si", 0.5297, 0.6592, 0.2806], ["O", 0.2491, 0.7104, 0.611], ["N", 0.0571, 0.7936, 0.463], ["Ta", 0.1356, 0.7317, 0.7464], ["O", 0.6297, 0.806, 0.2718], ["Si", 0.7381, 0.9234, 0.3011], ["O", 0.6067, 0.9173, 0.7498], ["O", 0.0654, 0.4808, 0.6102], ["O", 0.7546, 0.9252, 0.683], ["O", 0.0413, 0.6288, 0.548], ["Si", 0.5716, 0.3184, 0.5861], ["Si", 0.6896, 0.9268, 0.6332], ["O", 0.9441, 0.1086, 0.7276], ["O", 0.2686, 0.1581, 0.3528], ["N", 0.0402, 0.3867, 0.4133], ["O", 0.2496, 0.7363, 0.4928], ["O", 0.423, 0.9743, 0.5902], ["O", 0.5066, 0.3766, 0.8698], ["N", 0.7357, 0.5083, 0.8152], ["O", 0.308, 0.3457, 0.53], ["O", 0.2581, 0.0915, 0.7411], ["N", 0.1143, 0.4809, 0.8807], ["Si", 0.0489, 0.558, 0.851], ["Ta", 0.7817, 0.8139, 0.5469], ["O", 0.6599, 0.4467, 0.6151], ["O", 0.3733, 0.336, 0.2707], ["O", 0.5952, 0.2082, 0.6062], ["N", 0.4167, 0.3749, 0.7907], ["O", 0.9731, 0.2942, 0.2181], ["O", 0.7506, 0.4773, 0.4076], ["Ta", 0.6143, 0.7611, 0.78], ["O", 0.3344, 0.0473, 0.4172], ["Si", 0.5408, 0.664, 0.6083], ["Si", 0.3303, 0.0387, 0.7751], ["N", 0.7958, 0.0541, 0.2648], ["O", 0.5563, 0.5946, 0.329], ["O", 0.6189, 0.6737, 0.8379], ["Ta", 0.4166, 0.2165, 0.3986], ["Si", 0.1049, 0.1099, 0.8593], ["O", 0.0435, 0.2168, 0.4864], ["Si", 0.5448, 0.5767, 0.7021], ["N", 0.0937, 0.9696, 0.8741], ["Si", 0.0074, 0.4857, 0.5587], ["O", 0.8552, 0.4013, 0.5591], ["Ta", 0.7544, 0.6159, 0.4417], ["O", 0.508, 0.3401, 0.3473], ["Si", 0.0463, 0.1954, 0.7686], ["N", 0.6394, 0.6036, 0.751], ["H", 0.3295, 0.5727, 0.2993], ["H", 0.7453, 0.0375, 0.2338], ["H", 0.7495, 0.5103, 0.2443], ["H", 0.7382, 0.4145, 0.2891], ["H", 0.2082, 0.5148, 0.8813], ["H", 0.656, 0.189, 0.905], ["H", 0.3741, 0.0113, 0.9106], ["H", 0.7911, 0.1028, 0.8965]]}, "structure_after_r2scan": {"lattice_angstrom": [[12.271, 0.0, 0.0], [-6.135, 10.627, 0.0], [0.0, 0.0, 27.75]], "sites_fractional": [["Mo", 0.0998, 0.6066, 0.0692], ["Te", 0.7661, 0.2727, 0.0055], ["Te", 0.7666, 0.2718, 0.136], ["Mo", 0.2634, 0.935, 0.0703], ["Te", 0.93, 0.604, 0.0053], ["Te", 0.9322, 0.6056, 0.1342], ["Mo", 0.1007, 0.1051, 0.0695], ["Te", 0.7649, 0.7705, 0.0041], ["Te", 0.7648, 0.7715, 0.1351], ["Mo", 0.2644, 0.4367, 0.0694], ["Te", 0.9314, 0.1044, 0.0054], ["Te", 0.9304, 0.1017, 0.133], ["Mo", 0.4311, 0.7729, 0.0695], ["Te", 0.0977, 0.4373, 0.005], ["Te", 0.1002, 0.4421, 0.1336], ["Mo", 0.4305, 0.2737, 0.0704], ["Te", 0.0987, 0.9369, 0.005], ["Te", 0.0982, 0.9381, 0.1348], ["Mo", 0.6002, 0.6055, 0.0699], ["Te", 0.2655, 0.2716, 0.0041], ["Te", 0.2636, 0.2718, 0.1353], ["Mo", 0.7628, 0.9348, 0.0691], ["Te", 0.4323, 0.6052, 0.0051], ["Te", 0.4312, 0.6052, 0.1338], ["Mo", 0.6014, 0.1062, 0.0705], ["Te", 0.2648, 0.7707, 0.0043], ["Te", 0.265, 0.7705, 0.1351], ["Mo", 0.7637, 0.4364, 0.0706], ["Te", 0.4316, 0.1056, 0.0074], ["Te", 0.4316, 0.105, 0.1344], ["Mo", 0.9307, 0.7725, 0.0698], ["Te", 0.5986, 0.4378, 0.0052], ["Te", 0.5979, 0.4388, 0.1352], ["Mo", 0.9316, 0.2725, 0.0704], ["Te", 0.5982, 0.9394, 0.0045], ["Te", 0.5989, 0.9377, 0.1346], ["Ta", 0.0109, 0.7632, 0.5197], ["Si", 0.8731, 0.9727, 0.7233], ["O", 0.0504, 0.925, 0.3727], ["O", 0.6418, 0.0883, 0.5334], ["O", 0.7919, 0.3486, 0.4646], ["Si", 0.7848, 0.4233, 0.5117], ["O", 0.0788, 0.4501, 0.5136], ["O", 0.5413, 0.0217, 0.8315], ["O", 0.6666, 0.0479, 0.6257], ["N", 0.6347, 0.6397, 0.65], ["Si", 0.0934, 0.3732, 0.4701], ["O", 0.1638, 0.0772, 0.4573], ["N", 0.2378, 0.3143, 0.6252], ["Ta", 0.6141, 0.9547, 0.4907], ["Ta", 0.1475, 0.0015, 0.6942], ["Si", 0.5618, 0.1629, 0.8409], ["O", 0.0483, 0.1915, 0.8846], ["O", 0.1939, 0.286, 0.7405], ["Si", 0.2274, 0.4617, 0.3981], ["O", 0.5467, 0.5747, 0.2443], ["O", 0.0022, 0.918, 0.5516], ["N", 0.0146, 0.2957, 0.7989], ["O", 0.8357, 0.3539, 0.372], ["Ta", 0.9947, 0.3118, 0.8625], ["O", 0.4075, 0.673, 0.2834], ["Si", 0.7461, 0.6047, 0.6304], ["O", 0.1182, 0.6255, 0.7976], ["Ta", 0.2704, 0.26, 0.3235], ["N", 0.191, 0.8923, 0.5512], ["O", 0.5052, 0.6909, 0.7204], ["O", 0.8998, 0.1773, 0.3711], ["O", 0.9793, 0.7186, 0.7614], ["N", 0.2673, 0.5515, 0.6744], ["O", 0.8427, 0.5721, 0.4971], ["O", 0.6385, 0.3593, 0.5278], ["O", 0.4862, 0.7699, 0.8122], ["N", 0.2584, 0.3836, 0.3568], ["O", 0.383, 0.2983, 0.4466], ["O", 0.3155, 0.5227, 0.7681], ["O", 0.17, 0.035, 0.6266], ["O", 0.0082, 0.3605, 0.3152], ["Si", 0.5883, 0.0849, 0.5883], ["Ta", 0.3157, 0.8332, 0.5577], ["O", 0.9717, 0.9272, 0.707], ["O", 0.0688, 0.1045, 0.8009], ["Si", 0.742, 0.3581, 0.4114], ["O", 0.0708, 0.6996, 0.8763], ["Ta", 0.4783, 0.9086, 0.7796], ["O", 0.8207, 0.6069, 0.6789], ["O", 0.4735, 0.8478, 0.5309], ["O", 0.8173, 0.7443, 0.39], ["Ta", 0.594, 0.5198, 0.8225], ["Ta", 0.2284, 0.2429, 0.4833], ["Si", 0.3219, 0.456, 0.648], ["O", 0.6093, 0.5933, 0.4572], ["Si", 0.1754, 0.6001, 0.6462], ["O", 0.4417, 0.2867, 0.5893], ["N", 0.6861, 0.444, 0.276], ["Si", 0.9036, 0.8875, 0.3727], ["O", 0.8656, 0.9074, 0.3187], ["Si", 0.3084, 0.2846, 0.582], ["N", 0.2457, 0.8959, 0.7972], ["Si", 0.9523, 0.3283, 0.3694], ["Ta", 0.1761, 0.9504, 0.4184], ["O", 0.1102, 0.6334, 0.6899], ["O", 0.2641, 0.23, 0.8597], ["Ta", 0.8195, 0.5928, 0.7473], ["O", 0.8215, 0.1997, 0.8868], ["Si", 0.7985, 0.4072, 0.8103], ["Si", 0.7974, 0.044, 0.3955], ["O", 0.2944, 0.6153, 0.3981], ["O", 0.879, 0.977, 0.4095], ["Si", 0.1495, 0.9972, 0.5707], ["N", 0.1731, 0.8719, 0.6988], ["O", 0.4919, 0.8759, 0.4363], ["Ta", 0.5396, 0.458, 0.2932], ["O", 0.629, 0.6975, 0.5583], ["O", 0.7207, 0.8934, 0.5033], ["O", 0.7272, 0.0658, 0.4399], ["O", 0.5665, 0.8079, 0.6252], ["O", 0.2501, 0.8449, 0.3925], ["O", 0.7009, 0.962, 0.3523], ["O", 0.4132, 0.559, 0.6057], ["Ta", 0.173, 0.8778, 0.8638], ["N", 0.4254, 0.1581, 0.8205], ["O", 0.2184, 0.1443, 0.5482], ["O", 0.2466, 0.4222, 0.4548], ["Si", 0.3429, 0.626, 0.7267], ["N", 0.4155, 0.4543, 0.6963], ["O", 0.4429, 0.0238, 0.7442], ["O", 0.33, 0.7495, 0.7402], ["Ta", 0.9892, 0.2189, 0.277], ["O", 0.855, 0.7736, 0.4925], ["O", 0.8003, 0.8902, 0.7715], ["O", 0.8026, 0.9437, 0.5937], ["O", 0.1091, 0.1694, 0.2953], ["Si", 0.3987, 0.2797, 0.8357], ["Si", 0.3332, 0.4018, 0.7504], ["O", 0.6817, 0.2643, 0.8094], ["N", 0.914, 0.438, 0.8485], ["O", 0.5842, 0.1953, 0.8978], ["Ta", 0.3224, 0.7686, 0.4271], ["O", 0.3167, 0.9387, 0.9024], ["O", 0.8388, 0.4507, 0.7517], ["O", 0.8337, 0.7066, 0.5892], ["O", 0.5998, 0.2435, 0.4029], ["Si", 0.5394, 0.6731, 0.2828], ["O", 0.2631, 0.7213, 0.6093], ["N", 0.0764, 0.8123, 0.4594], ["Ta", 0.1488, 0.7422, 0.7465], ["O", 0.6457, 0.8174, 0.2743], ["Si", 0.7552, 0.937, 0.3021], ["O", 0.6188, 0.9281, 0.7512], ["O", 0.0758, 0.4948, 0.6086], ["O", 0.7647, 0.9358, 0.6831], ["O", 0.0583, 0.6433, 0.5442], ["Si", 0.5885, 0.3317, 0.5837], ["Si", 0.7005, 0.9378, 0.6334], ["O", 0.9513, 0.123, 0.7275], ["O", 0.2818, 0.1311, 0.3623], ["N", 0.0659, 0.403, 0.4121], ["O", 0.2679, 0.755, 0.4895], ["O", 0.4357, 0.986, 0.5882], ["O", 0.5148, 0.3873, 0.8694], ["N", 0.7438, 0.5152, 0.8144], ["O", 0.323, 0.3603, 0.5315], ["O", 0.2723, 0.1039, 0.7414], ["N", 0.1271, 0.4948, 0.8795], ["Si", 0.0582, 0.5694, 0.8518], ["Ta", 0.7968, 0.8253, 0.5484], ["O", 0.6778, 0.4609, 0.6116], ["O", 0.3739, 0.336, 0.2689], ["O", 0.6108, 0.2208, 0.6037], ["N", 0.4296, 0.3864, 0.7898], ["O", 0.0308, 0.2849, 0.2208], ["O", 0.7396, 0.4873, 0.4077], ["Ta", 0.626, 0.7719, 0.78], ["O", 0.3609, 0.0607, 0.4342], ["Si", 0.5531, 0.6746, 0.6084], ["Si", 0.343, 0.0486, 0.7751], ["N", 0.8206, 0.0685, 0.2667], ["O", 0.5595, 0.6021, 0.3301], ["O", 0.6336, 0.6873, 0.8378], ["Ta", 0.4335, 0.2177, 0.4034], ["Si", 0.1145, 0.1194, 0.8572], ["O", 0.064, 0.233, 0.485], ["Si", 0.5558, 0.5874, 0.7026], ["N", 0.104, 0.9794, 0.8713], ["Si", 0.0225, 0.5, 0.5561], ["O", 0.8704, 0.4134, 0.554], ["Ta", 0.7609, 0.6318, 0.4433], ["O", 0.4761, 0.3437, 0.3491], ["Si", 0.0567, 0.2087, 0.768], ["N", 0.6503, 0.6157, 0.7515], ["H", 0.3313, 0.593, 0.286], ["H", 0.782, 0.058, 0.2333], ["H", 0.745, 0.4935, 0.2487], ["H", 0.7138, 0.3868, 0.2911], ["H", 0.2213, 0.5301, 0.88], ["H", 0.668, 0.2121, 0.9073], ["H", 0.3681, 0.0161, 0.9201], ["H", 0.7982, 0.1121, 0.889]]}, "definitions": "The barrier for holes is the channel's valence edge less the insulator's, and that for electrons is the insulator's conduction edge less the channel's. By our own rule, the glass's valence edge passes over one filled level for every 20 anions, which in oxides usually puts it 0.2 to 0.7 eV under the highest, and with nitrogen can put it further. Its conduction edge passes over up to as many empty levels that are spread over fewer than ten atoms.", "run_times": ["r²SCAN and HSE06 on the channel in our DFT code, 2 runs (3 to 12 atoms): 17 to 235 s each on 16 vCPUs (AMD EPYC, Intel Xeon).", "melt, quench and vibrations of the glass with PET-MAD, 6 runs (105 atoms): 845 to 952 s each on 4 vCPUs (Intel Xeon).", "r²SCAN relaxation of the glass in our DFT code, 6 runs (105 atoms): 141 to 367 s each on 16 vCPUs (AMD EPYC, Intel Xeon).", "levels of the glass in our DFT code, once with HSE06 and twice with dielectric-dependent PBE0, 6 runs (105 atoms): 187 to 433 s each on 16 vCPUs (AMD EPYC, Intel Xeon).", "melt and quench of the film with PET-MAD, 16 runs (162 atoms): 2,442 to 3,248 s each on 4 vCPUs (AMD EPYC).", "relaxation of the sheet on the film with PET-MAD and D3, 16 runs (198 atoms): 333 to 951 s each on 4 vCPUs (AMD EPYC, Intel Xeon).", "r²SCAN+rVV10 relaxation of the stack in our DFT code, 16 runs (198 atoms): 106 to 210 s each on 16 vCPUs (AMD EPYC, Intel Xeon)."]}